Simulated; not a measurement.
{"fragment": "HCOO", "formula": "CHO2", "covered_by": "CO*, 10 in the cell, or 9.9 a nm²", "face": "Rh(111)", "about": "Part of a network of reactions for the thermal atomic layer deposition of Rh on itself. The slab was cut from the crystal at rev-vdW-DF2's lattice (a = 3.811 Å), and is 6.6 Å thick, with its lowest 50% of atoms held. In rev-vdW-DF2's tests of this slab with Cl, CO and an adatom, a finer k-mesh than the energies' moved an energy of adsorption by up to 0.01 eV (0.6%), a wider cell (where the site was the same) by 0.04 eV (2.1%), and more held layers by 0.06 eV (3.0%), where the percentages are of those energies' mean size. The clean slab has no moment in rev-vdW-DF2, but r²SCAN+rVV10 has a magnetic state that is 3 meV an atom lower, which isn't used.", "method": "Plane-wave PAW DFT in our DFT code. rev-vdW-DF2 made the structures and vibrations, from starts that learned potentials proposed, and r²SCAN+rVV10, optB88-vdW and RPBE are single points on those structures. optB88-vdW is close kin to rev-vdW-DF2, so their agreement shows little. RPBE has no dispersion, so it binds large fragments too weakly, to the slab and to each other. A star marks what is adsorbed. Energies are electronic, with no zero-point energy unless they say so. PET-MAD ran with D3 dispersion. The slab is Rh64, with its lowest 32 atoms held, in a cell of 1.01 nm² by 22.5 Å, with a dipole correction. Its k-mesh is 2×2 shifted for structures and 3×3 shifted for energies, which are extrapolated from a Gaussian smearing of 0.2 eV. Each energy had a search for lower electronic states. rev-vdW-DF2's also tested for a magnet, and the other methods have spin only where it found one. In a bond or a structure the slab's atoms are marked (s) and the layer's (l), and z is from the slab's highest atom under the layer alone. Atoms count as bonded within 1.22 times the sum of their covalent radii plus 0.1 Å, and hollows of different stacking aren't told apart. Wavenumbers are with the slab held still, so by the reduced mass the stretch of a bond to one of its atoms is too low, by up to about half where that atom is much the lighter. The layer is held still too, so the stretch of a heavy atom's bond to one of its light atoms can be several times too low. The layer's copies are spectators, and whatever the equation names is added to them. Every structure has that same count, which stay whole on the slab but are arranged anew, and its energy is taken against the layer alone, as its own search arranged it, which needn't be the lowest way. What is added can squeeze the spectators into the rest of a small cell, which can cost more than on a wide face at this coverage. Only a metal atom that is added, bare or in a complex, may bond to spectators, and not if one of its ligands is their like. Any other bond to one counts as another species, and so as another step. Whether such a layer would form, or last at a process's temperature, isn't tested here.", "the_layer_alone_in_rev-vdW-DF2": {"copies_by_their_bonds": {"C to 3 Rh": 6, "C to 2 Rh": 2, "C to 1 Rh": 2}}, "known_errors": ["Against 9 binding energies of H, O and small molecules on Ru, Rh and Ir, derived from measurements, the mean absolute error was 0.33 eV (29% of the mean size) in rev-vdW-DF2, 0.49 (43%) in r²SCAN+rVV10, 0.33 (29%) in optB88-vdW and 0.29 (25%) in RPBE. In rev-vdW-DF2, all of them were too strong. RPBE's error is mostly that of NH₃ and two alkanes, which it binds too weakly or not at all. In rev-vdW-DF2, 7 differences between them of over 0.2 eV (0.61 on average) were 25% off, and 100% had the right sign. So rev-vdW-DF2 missed our pass mark (0.2 eV and 25%, with differences under 50% off and 85% right in sign). Trends between faces are barely tested. No measured case had a halogen, a precursor or a large ligand, or was on Mo or a compound.", "That check is of clean faces. Among spectators only two values were checked, water's binding among O on Ru and CO's barrier to burning among O on Rh (with 0.44 of a layer, against the measured 0.5), and the mean absolute error was 0.18 eV (20% of the mean size) in rev-vdW-DF2, 0.33 (37%) in r²SCAN+rVV10, 0.18 (21%) in optB88-vdW and 0.27 (30%) in RPBE. These are too few for a pass.", "A lower arrangement may exist. A fragment that is no step's reactant has seldom had such a start.", "Of 161 random states and tops on covered faces, a search twice as long from another seed found one lower by over 0.1 eV for 29 (18%), by 1.12 eV at most, and only a higher one for 25. It found one for 1 of the 2 that had none.", "In 14 random cases with no spin in the narrower cells, VASP's r²SCAN+rVV10 gave the saddles' heights over their two ends within 0.008 eV of this program's on average (1.0% of their mean size), and 0.04 eV at worst."], "search": "The learned potential PET-MAD relaxed 72 starts, and then 32 changes to the lowest. Some were set aside, as it bonded to a spectator (1 start). Another learned potential relaxed the lowest again. DFT relaxed 5 of the proposed structures.", "reaction": "2 H2O(g) + CH4(g) → HCOO* + 3.5 H2(g)", "its_energy_eV": {"covered": {"rev-vdW-DF2": 1.71, "r²SCAN+rVV10": 1.66, "optB88-vdW": 1.51, "RPBE": 3.16, "range": "1.65 eV, 82% of their mean size (0.20 eV without RPBE)", "signs": "agree"}, "clean": {"rev-vdW-DF2": 1.13, "r²SCAN+rVV10": 1.17, "optB88-vdW": 0.98, "RPBE": 2.0}}, "rise_from_the_clean_face_eV": {"rev-vdW-DF2": 0.58, "r²SCAN+rVV10": 0.5, "optB88-vdW": 0.53, "RPBE": 1.16, "range": "0.66 eV, 95% of their mean size (0.08 eV without RPBE)", "signs": "agree"}, "in_rev-vdW-DF2": {"bonded": "O to 1 Rh (×2)", "bonded_on_the_clean_face": "O to 1 Rh (×2)", "bonds_to_the_slab_Å": {"O1–Rh(s)": [2.08], "O4–Rh(s)": [2.14]}, "own_bonds_Å": {"O1–C2": 1.26, "C2–H3": 1.1, "C2–O4": 1.27}, "bader_charge_e": -0.44, "bader_charges_e": {"O1": -1.06, "C2": 1.57, "H3": 0.13, "O4": -1.07}, "work_function_eV": {"the_layer_alone": 7.07, "with_it": 6.63}, "wavenumbers_cm-1": "138 161 186 298 339 346 746 963 1284 1302 1456 2991", "to_the_nearest_spectators_Å": ["C2–O(l) 2.80", "C2–O(l) 2.84", "O4–C(l) 3.04"], "structure_Å": "O1 0.00 0.00 1.90; C2 -0.87 0.72 2.46; H3 -0.95 0.65 3.56; O4 -1.68 1.52 1.88; Rh(s) 0.08 -0.12 -0.18; Rh(s) -1.28 2.13 -0.14; O(l) 0.44 3.19 2.58; O(l) -2.57 -1.56 2.45; C(l) -2.53 4.44 1.78"}, "run_times": ["a search for a fragment's layers with the learned potential PET-MAD (104 atoms): 1,546 s on 16 vCPUs (AMD EPYC).", "anneals by molecular dynamics, and relaxations with a learned potential, and not DFT (84 atoms): 80 s on one shared H100.", "relaxations with a learned potential, and not DFT, 2 runs (84 to 88 atoms): 2 to 3 s each on one shared H100.", "rev-vdW-DF2 relaxation of a slab in our DFT code, 9 runs (84 to 88 atoms): 51 to 108 s each on 16 vCPUs (AMD EPYC, Intel Xeon).", "rev-vdW-DF2 single point on a slab in our DFT code, with a search for lower electronic states, 4 runs (84 to 88 atoms): 41 to 439 s each on 16 vCPUs (AMD EPYC, Intel Xeon).", "a search for a fragment's poses with the learned potential PET-MAD (68 atoms): 544 s on 16 vCPUs (AMD EPYC).", "a search for a fragment's poses among spectators with the learned potential PET-MAD (88 atoms): 587 s on 16 vCPUs (Intel Xeon).", "r²SCAN+rVV10 single point on a slab in our DFT code, with a search for lower electronic states, 2 runs (84 to 88 atoms): 127 to 201 s each on 16 vCPUs (AMD EPYC).", "optB88-vdW single point on a slab in our DFT code, with a search for lower electronic states, 2 runs (84 to 88 atoms): 64 to 170 s each on 16 vCPUs (AMD EPYC, Intel Xeon).", "RPBE single point on a slab in our DFT code, with a search for lower electronic states, 2 runs (84 to 88 atoms): 31 to 76 s each on 16 vCPUs (AMD EPYC, Intel Xeon).", "rev-vdW-DF2 force constants of an adsorbate by finite differences in our DFT code (88 atoms): 773 s on 16 vCPUs (Intel Xeon)."]}